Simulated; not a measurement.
{"formula": "HfCrIr2", "space_group": "P4/mmm", "property": "Bader charges", "method": {"name": "r²SCAN, with Bader's analysis of the density", "program": "our DFT code", "known_error": "In our tests on over 100 crystals, our DFT code's and VASP's mean charges of an element differed by 0.01 e in the median, and by about 0.3 e at most, in perchlorates, where our DFT code's match a calculation with all the electrons."}, "notes": ["A Bader charge is not an oxidation state: in a salt it's usually smaller, and in an alloy it also counts how the atoms share the space.", "Our own script averages the atoms' charges, and gives any maximum of the density on a bond between two like atoms of a non-metal or metalloid to those atoms.", "Electrons between the atoms, as in an electride, count as an atom's unless the density has a maximum there.", "The values leave out spin–orbit coupling.", "The remaining notes are on the crystal's structure and ground state.", "r²SCAN puts the magnetic metals Cr, Fe and Co too low in energy beside many of their compounds, so one that has been made can seem unstable, most of all where that element is among its competing phases.", "r²SCAN can give a metal moments that are too large, or that the real one lacks, and can choose the wrong order."], "caution": "The crystal's structure or ground state is in some doubt; see the notes after the results.", "values": {"mean_charges_e": {"Hf": 1.79, "Cr": 0.9, "Ir": -1.35}, "mean_basin_volumes_Å3": {"Hf": 11.6, "Cr": 10.4, "Ir": 20.2}}, "structure": {"cell": {"a": 4.148, "c": 3.626}, "sites": [["Hf", "1a", 0, 0, 0], ["Cr", "1c", 0.5, 0.5, 0], ["Ir", "2e", 0, 0.5, 0.5]], "relaxed_in": "r²SCAN", "starting_structure": "a calculated one from the Alexandria database"}, "ground_state": {"method": "r²SCAN", "program": "our DFT code", "energy_above_hull_meV_per_atom": 3, "magnetic_order": "antiferromagnetic", "kind_of_order_is_decided_in_this_method": false}, "notes_on_the_results": {"notes": ["The remaining notes are on the crystal's structure and ground state.", "The magnetic order is undecided, since the lowest states are too close to rank with confidence."]}, "run_times": {"this_property": ["Our DFT code, r²SCAN single point with Bader charges (8 atoms, 12×12×12 k-mesh, spin-polarised): 31 s on 16 vCPUs (AMD EPYC)."]}}